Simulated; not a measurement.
{"material": "HfMo₂ on GaSb(001)", "family": "metallic compounds on III–V and II–VI semiconductors", "design": {"semiconductor": "GaSb", "face": "(001)", "contact": "HfMo2"}, "name": "HfMo₂ on GaSb(001)", "semiconductor": "GaSb", "semiconductor_face": "(001)", "contact": "HfMo2", "contact_structure": "relaxed from COD 1522747", "contact_space_group": "Fd-3m", "spin": "none, so any magnetic order is left out", "terminating_element": null, "segregated_element": null, "method": "Periodic cells of alternating semiconductor and contact, each with two interfaces and its own orientation of the contact, which takes the strain. The learned potential PET-MAD chose each cell's endings and arrangement. Our DFT code then relaxed all but the semiconductor's middle in r²SCAN (PAW, 480 eV). A barrier joins r²SCAN's Fermi level to the bulk's HSE06 band edges through the electrostatic potential in that middle, with spin–orbit coupling in the valence edge. It and the interface energy are means of the cell's two interfaces. The interface energy is against the bulk semiconductor and the strained contact, whose strain energy is the learned potential's, at the chemical potentials given, which are in the middle of any range that is left free, and against the pure element for any added atoms. That with no reservoir has each cell at the potentials that favour it least, of those that the two crystals allow. A relaxation has settled once its forces are under 0.12 eV/Å and the next step promises under 0.03 eV, or once they are under 0.35 eV/Å and two steps have gained under 0.03 eV.", "check_against_measurements": {"summary": "This method failed its comparison with measurements on such contacts. Against 47 published barriers of cleanly laid contacts on III–V crystals, nearly all pure metals and two on an antimony-covered face, it was 0.30 eV off (root mean square), and 0.19 eV too low on average. The difference between two contacts on one crystal was 0.22 eV off, which is worse than the 0.17 eV of predicting none, though the difference between two semiconductors under one metal did beat that. These compounds, the ordered alloys and interface energies are unchecked. So these values are this method's, and aren't known to be a real contact's.", "properties": {}}, "notes": ["every interface is clean and at 0 K; the search lets the outer 3 to 4 Å of each crystal mix, which for a reactive metal can take up most or all of the contact, as that may be only 11 Å thick", "the search is short and can miss the lowest arrangement, and the barriers have no image lowering or band bending", "the k-mesh is shifted to leave out the zone's centre, so states at a band's very edge aren't sampled; a negative barrier means that the Fermi level lies in the band, and its size is rough", "VASP supplied the band edges' small steps from the k-mesh to the true extrema, and the spin–orbit shift"], "caution": "Some of these results are doubtful; see the notes after them.", "electron_barrier_eV": 0.35, "hole_barrier_eV": 0.19, "hse06_band_gap_eV": 0.54, "interface_energy_J_per_m2": 0.65, "interface_energy_with_no_reservoir_J_per_m2": 0.81, "values_are": "means over the cells", "cells_without_a_result": 0, "barrier_standard_error_eV": 0.1, "barrier_standard_error_is": "from the 0.14 eV by which such a contact's cells usually scatter", "chemical_potentials_against_the_elements_eV": {"Ga": -0.23, "Sb": -0.23, "Hf": -0.25, "Mo": -0.13}, "cells": [{"contact_face": "(110)", "contact_strains_percent": [-0.5, -6.2], "area_angstrom2": 112.8, "formula": "Ga50Hf30Mo52Sb48", "electron_barrier_eV": 0.26, "hole_barrier_eV": 0.27, "interface_energy_J_per_m2": 0.6, "rough_electron_barriers_at_the_semiconductors_upper_and_lower_faces_from_the_field_in_its_middle_eV": [0.37, 0.16], "k_mesh": [4, 2, 1], "largest_force_eV_per_angstrom": 0.071, "relaxation_settled": true, "thickest_mixed_layer_angstrom": 0.7, "contact_atoms": 82, "contact_atoms_over_3.6_angstrom_from_the_semiconductors": 44, "structure_from_the_learned_potential": {"lattice_angstrom": [[8.672, 0.0, 0.0], [0.0, 13.008, 0.0], [1.763, -4.333, 36.682]], "species": ["Mo", "Hf", "Mo", "Hf", "Mo", "Mo", "Mo", "Mo", "Hf", "Hf", "Hf", "Hf", "Mo", "Mo", "Mo", "Mo", "Mo", "Mo", "Hf", "Hf", "Hf", "Hf", "Hf", "Hf", "Ga", "Mo", "Mo", "Mo", "Mo", "Mo", "Ga", "Ga", "Ga", "Ga", "Ga", "Ga", "Sb", "Sb", "Sb", "Sb", "Sb", "Sb", "Ga", "Ga", "Ga", "Ga", "Ga", "Ga", "Sb", "Sb", "Sb", "Sb", "Sb", "Sb", "Ga", "Ga", "Ga", "Ga", "Ga", "Ga", "Sb", "Sb", "Sb", "Sb", "Sb", "Sb", "Ga", "Ga", "Ga", "Ga", "Ga", "Ga", "Sb", "Sb", "Sb", "Sb", "Sb", "Sb", "Ga", "Ga", "Ga", "Ga", "Ga", "Ga", "Sb", "Sb", "Sb", "Sb", "Sb", "Sb", "Ga", "Ga", "Ga", "Ga", "Ga", "Ga", "Sb", "Sb", "Sb", "Sb", "Sb", "Sb", "Ga", "Ga", "Ga", "Ga", "Ga", "Ga", "Sb", "Sb", "Sb", "Sb", "Sb", "Sb", "Ga", "Ga", "Ga", "Ga", "Ga", "Ga", "Sb", "Sb", "Sb", "Sb", "Sb", "Sb", "Mo", "Mo", "Mo", "Mo", "Mo", "Hf", "Hf", "Hf", "Hf", "Hf", "Hf", "Ga", "Mo", "Mo", "Mo", "Mo", "Mo", "Mo", "Hf", "Hf", "Hf", "Hf", "Mo", "Mo", "Mo", "Hf", "Mo", "Hf", "Mo", "Mo", "Mo", "Mo", "Mo", "Mo", "Mo", "Mo", "Mo", "Mo", "Mo", "Hf", "Hf", "Hf", "Hf", "Hf", "Hf", "Mo", "Mo", "Mo", "Mo", "Mo", "Mo", "Mo", "Mo", "Mo"], "cartesian_positions_angstrom": [[4.382, 10.821, -15.552], [0.043, 12.427, -15.57], [0.045, 4.318, -15.55], [0.05, 9.216, -15.569], [1.499, 2.146, -15.532], [7.271, 6.489, -15.524], [2.938, 12.996, -15.522], [5.825, 8.646, -15.52], [2.95, 8.102, -15.52], [5.816, 0.537, -15.52], [2.962, 4.869, -15.488], [5.805, 3.774, -15.479], [7.956, 2.144, -14.19], [0.808, 6.489, -14.18], [2.268, 10.815, -14.134], [6.496, 10.826, -14.131], [5.106, 6.5, -14.054], [3.662, 2.138, -14.059], [1.501, 3.801, -12.941], [7.261, 4.833, -12.927], [1.404, 0.445, -12.907], [7.354, 8.188, -12.896], [4.405, 12.46, -12.882], [4.357, 9.188, -12.878], [0.047, 10.825, -12.838], [1.499, 8.611, -12.781], [7.263, 0.029, -12.787], [4.376, 4.316, -12.647], [2.961, 6.471, -12.491], [5.8, 2.163, -12.475], [8.31, 2.255, -11.614], [0.454, 6.394, -11.61], [6.311, 10.798, -11.51], [2.449, 10.868, -11.51], [3.292, 2.059, -11.481], [5.455, 6.575, -11.469], [2.334, 4.507, -10.182], [6.352, 4.139, -10.172], [6.402, 0.199, -10.126], [2.261, 8.481, -10.109], [2.122, 0.041, -9.944], [6.556, 8.618, -9.938], [8.677, 4.343, -8.61], [8.553, 0.063, -8.432], [4.31, 13.005, -8.427], [4.36, 8.669, -8.431], [4.343, 4.334, -8.415], [0.116, 8.625, -8.419], [4.329, 2.163, -6.896], [4.346, 6.505, -6.896], [4.338, 10.836, -6.908], [0.001, 2.231, -6.927], [-0.001, 6.451, -6.925], [-0.0, 10.85, -6.944], [6.504, 10.84, -5.366], [6.504, 2.168, -5.366], [6.504, 6.504, -5.366], [2.168, 10.84, -5.366], [2.168, 2.168, -5.366], [2.168, 6.504, -5.366], [6.504, 13.008, -3.833], [6.504, 4.336, -3.833], [6.504, 8.672, -3.833], [2.168, 13.008, -3.833], [2.168, 4.336, -3.833], [2.168, 8.672, -3.833], [0.0, 8.672, -2.3], [0.0, 0.0, -2.3], [0.0, 4.336, -2.3], [4.336, 8.672, -2.3], [4.336, 0.0, -2.3], [4.336, 4.336, -2.3], [0.0, 10.84, -0.766], [0.0, 2.168, -0.766], [0.0, 6.504, -0.766], [4.336, 10.84, -0.766], [4.336, 2.168, -0.766], [4.336, 6.504, -0.766], [2.168, 6.504, 0.766], [2.168, 10.84, 0.766], [2.168, 2.168, 0.766], [6.504, 6.504, 0.766], [6.504, 10.84, 0.766], [6.504, 2.168, 0.766], [2.168, 8.672, 2.3], [2.168, 13.008, 2.3], [2.168, 4.336, 2.3], [6.504, 8.672, 2.3], [6.504, 13.008, 2.3], [6.504, 4.336, 2.3], [4.336, 4.336, 3.833], [4.336, 8.672, 3.833], [4.336, 0.0, 3.833], [0.0, 4.336, 3.833], [0.0, 8.672, 3.833], [0.0, 0.0, 3.833], [4.336, 6.504, 5.366], [4.336, 10.84, 5.366], [4.336, 2.168, 5.366], [0.0, 6.504, 5.366], [0.0, 10.84, 5.366], [0.0, 2.168, 5.366], [6.504, 2.137, 6.885], [6.498, 6.5, 6.884], [6.493, 10.854, 6.888], [2.171, 2.155, 6.91], [2.174, 6.477, 6.94], [2.172, 10.895, 6.937], [6.389, 4.313, 8.388], [6.531, 8.676, 8.402], [2.042, 8.689, 8.433], [6.476, 12.999, 8.442], [2.264, 0.053, 8.515], [2.286, 4.279, 8.501], [8.625, 4.202, 9.8], [4.292, 8.723, 9.809], [8.63, 0.054, 10.029], [8.565, 8.818, 10.149], [4.48, 0.399, 10.248], [4.436, 3.81, 10.242], [5.171, 10.78, 11.337], [7.264, 2.273, 11.351], [4.128, 6.546, 11.386], [8.167, 6.316, 11.427], [1.347, 11.033, 11.451], [2.16, 2.016, 11.482], [4.742, 2.156, 12.508], [0.371, 8.662, 12.79], [7.54, 10.771, 12.782], [3.246, 4.301, 12.849], [1.825, 6.512, 12.944], [6.189, 8.1, 12.995], [3.341, 12.521, 12.996], [6.098, 4.866, 13.008], [3.229, 9.191, 13.011], [0.295, 0.456, 13.037], [0.407, 3.842, 13.051], [6.158, 12.997, 13.185], [6.878, 2.22, 14.185], [5.412, 10.771, 14.22], [2.558, 2.15, 14.259], [4.004, 6.515, 14.263], [1.09, 10.84, 14.268], [8.301, 6.484, 14.281], [4.706, 3.767, 15.6], [7.593, 9.213, 15.618], [4.718, 0.55, 15.635], [1.804, 8.124, 15.656], [6.146, 6.487, 15.636], [3.267, 10.831, 15.637], [1.82, -0.003, 15.64], [1.833, 4.878, 15.668], [0.357, 2.159, 15.643], [7.58, 12.433, 15.665], [4.7, 8.647, 15.665], [7.592, 4.331, 15.668], [6.871, 2.154, 17.015], [1.09, 10.835, 17.026], [3.987, 6.491, 17.027], [2.54, 2.151, 17.021], [5.418, 10.827, 17.024], [8.31, 6.492, 17.03], [3.262, 4.318, 18.391], [6.146, 12.995, 18.405], [0.361, 8.658, 18.394], [6.143, 4.856, 18.392], [0.355, 0.528, 18.402], [3.253, 9.211, 18.401], [0.37, 3.775, 18.405], [3.269, 12.461, 18.398], [6.151, 8.127, 18.395], [4.718, 2.153, 18.4], [7.582, 10.828, 18.413], [1.814, 6.49, 18.405], [2.536, 2.158, 19.77], [5.42, 10.839, 19.808], [8.301, 6.491, 19.77], [6.872, 2.144, 19.811], [1.083, 10.823, 19.772], [3.988, 6.487, 19.772]]}, "structure_relaxed_in_r2scan": {"lattice_angstrom": [[8.672, 0.0, 0.0], [0.0, 13.008, 0.0], [1.8, -4.33, 36.739]], "species": ["Mo", "Hf", "Mo", "Hf", "Mo", "Mo", "Mo", "Mo", "Hf", "Hf", "Hf", "Hf", "Mo", "Mo", "Mo", "Mo", "Mo", "Mo", "Hf", "Hf", "Hf", "Hf", "Hf", "Hf", "Ga", "Mo", "Mo", "Mo", "Mo", "Mo", "Ga", "Ga", "Ga", "Ga", "Ga", "Ga", "Sb", "Sb", "Sb", "Sb", "Sb", "Sb", "Ga", "Ga", "Ga", "Ga", "Ga", "Ga", "Sb", "Sb", "Sb", "Sb", "Sb", "Sb", "Ga", "Ga", "Ga", "Ga", "Ga", "Ga", "Sb", "Sb", "Sb", "Sb", "Sb", "Sb", "Ga", "Ga", "Ga", "Ga", "Ga", "Ga", "Sb", "Sb", "Sb", "Sb", "Sb", "Sb", "Ga", "Ga", "Ga", "Ga", "Ga", "Ga", "Sb", "Sb", "Sb", "Sb", "Sb", "Sb", "Ga", "Ga", "Ga", "Ga", "Ga", "Ga", "Sb", "Sb", "Sb", "Sb", "Sb", "Sb", "Ga", "Ga", "Ga", "Ga", "Ga", "Ga", "Sb", "Sb", "Sb", "Sb", "Sb", "Sb", "Ga", "Ga", "Ga", "Ga", "Ga", "Ga", "Sb", "Sb", "Sb", "Sb", "Sb", "Sb", "Mo", "Mo", "Mo", "Mo", "Mo", "Hf", "Hf", "Hf", "Hf", "Hf", "Hf", "Ga", "Mo", "Mo", "Mo", "Mo", "Mo", "Mo", "Hf", "Hf", "Hf", "Hf", "Mo", "Mo", "Mo", "Hf", "Mo", "Hf", "Mo", "Mo", "Mo", "Mo", "Mo", "Mo", "Mo", "Mo", "Mo", "Mo", "Mo", "Hf", "Hf", "Hf", "Hf", "Hf", "Hf", "Mo", "Mo", "Mo", "Mo", "Mo", "Mo", "Mo", "Mo", "Mo"], "cartesian_positions_angstrom": [[4.37, 10.828, -15.538], [0.021, 12.432, -15.574], [0.033, 4.324, -15.568], [0.044, 9.229, -15.572], [1.477, 2.146, -15.542], [7.26, 6.505, -15.541], [2.916, 12.997, -15.532], [5.823, 8.662, -15.533], [2.932, 8.11, -15.513], [5.806, 0.54, -15.51], [2.951, 4.874, -15.499], [5.788, 3.775, -15.494], [7.935, 2.134, -14.166], [0.801, 6.516, -14.167], [2.231, 10.824, -14.116], [6.506, 10.836, -14.115], [5.072, 6.489, -14.043], [3.667, 2.163, -14.04], [1.495, 3.811, -12.972], [7.241, 4.84, -12.967], [1.412, 0.457, -12.927], [7.324, 8.194, -12.924], [4.383, 12.476, -12.885], [4.353, 9.183, -12.887], [0.032, 10.829, -12.781], [1.497, 8.616, -12.817], [7.243, 0.037, -12.817], [4.366, 4.326, -12.602], [2.971, 6.491, -12.447], [5.766, 2.16, -12.437], [8.331, 2.288, -11.596], [0.406, 6.365, -11.596], [6.248, 10.803, -11.472], [2.484, 10.863, -11.471], [3.267, 2.07, -11.429], [5.461, 6.581, -11.428], [2.338, 4.518, -10.183], [6.366, 4.136, -10.18], [6.396, 0.231, -10.127], [2.295, 8.431, -10.124], [2.111, 0.024, -9.937], [6.584, 8.636, -9.934], [8.688, 4.336, -8.615], [8.546, 0.044, -8.425], [4.307, 12.991, -8.436], [4.383, 8.679, -8.436], [4.35, 4.331, -8.414], [0.146, 8.624, -8.422], [4.33, 2.155, -6.899], [4.347, 6.509, -6.9], [4.338, 10.836, -6.902], [0.001, 2.221, -6.915], [0.002, 6.449, -6.914], [0.001, 10.839, -6.93], [6.504, 10.84, -5.366], [6.504, 2.168, -5.366], [6.504, 6.504, -5.366], [2.168, 10.84, -5.366], [2.168, 2.168, -5.366], [2.168, 6.504, -5.366], [6.504, 13.008, -3.833], [6.504, 4.336, -3.833], [6.504, 8.672, -3.833], [2.168, 13.008, -3.833], [2.168, 4.336, -3.833], [2.168, 8.672, -3.833], [0.0, 8.672, -2.3], [0.0, 0.0, -2.3], [0.0, 4.336, -2.3], [4.336, 8.672, -2.3], [4.336, 0.0, -2.3], [4.336, 4.336, -2.3], [0.0, 10.84, -0.766], [0.0, 2.168, -0.766], [0.0, 6.504, -0.766], [4.336, 10.84, -0.766], [4.336, 2.168, -0.766], [4.336, 6.504, -0.766], [2.168, 6.504, 0.766], [2.168, 10.84, 0.766], [2.168, 2.168, 0.766], [6.504, 6.504, 0.766], [6.504, 10.84, 0.766], [6.504, 2.168, 0.766], [2.168, 8.672, 2.3], [2.168, 13.008, 2.3], [2.168, 4.336, 2.3], [6.504, 8.672, 2.3], [6.504, 13.008, 2.3], [6.504, 4.336, 2.3], [4.336, 4.336, 3.833], [4.336, 8.672, 3.833], [4.336, 0.0, 3.833], [0.0, 4.336, 3.833], [0.0, 8.672, 3.833], [0.0, 0.0, 3.833], [4.336, 6.504, 5.366], [4.336, 10.84, 5.366], [4.336, 2.168, 5.366], [0.0, 6.504, 5.366], [0.0, 10.84, 5.366], [0.0, 2.168, 5.366], [6.506, 2.136, 6.887], [6.497, 6.477, 6.873], [6.49, 10.863, 6.883], [2.168, 2.139, 6.909], [2.172, 6.488, 6.948], [2.168, 10.896, 6.929], [6.404, 4.315, 8.401], [6.47, 8.66, 8.372], [1.953, 8.702, 8.455], [6.448, 12.998, 8.453], [2.208, 0.032, 8.525], [2.33, 4.28, 8.491], [8.671, 4.196, 9.781], [4.234, 8.748, 9.786], [8.576, 0.018, 10.084], [8.42, 8.898, 10.189], [4.438, 0.377, 10.251], [4.479, 3.775, 10.282], [5.193, 10.775, 11.315], [7.302, 2.301, 11.37], [4.134, 6.571, 11.373], [8.16, 6.298, 11.429], [1.443, 11.032, 11.44], [2.141, 2.034, 11.458], [4.747, 2.13, 12.522], [0.409, 8.661, 12.741], [7.581, 10.782, 12.775], [3.269, 4.313, 12.799], [1.856, 6.55, 12.971], [6.229, 8.123, 12.987], [3.379, 12.55, 12.997], [6.093, 4.84, 13.007], [3.254, 9.179, 13.012], [0.318, 0.441, 13.046], [0.46, 3.853, 13.069], [6.191, 13.014, 13.202], [6.907, 2.228, 14.208], [5.436, 10.782, 14.21], [2.622, 2.162, 14.248], [4.036, 6.519, 14.258], [1.091, 10.837, 14.261], [8.302, 6.491, 14.28], [4.729, 3.764, 15.626], [7.614, 9.23, 15.619], [4.746, 0.569, 15.667], [1.831, 8.115, 15.648], [6.171, 6.502, 15.661], [3.28, 10.846, 15.644], [1.843, 0.007, 15.648], [1.852, 4.9, 15.654], [0.397, 2.158, 15.658], [7.607, 12.423, 15.683], [4.724, 8.668, 15.671], [7.62, 4.324, 15.685], [6.895, 2.171, 17.036], [1.109, 10.846, 17.032], [4.006, 6.497, 17.047], [2.564, 2.162, 17.031], [5.445, 10.828, 17.038], [8.343, 6.505, 17.047], [3.284, 4.324, 18.429], [6.172, 13.004, 18.442], [0.384, 8.675, 18.432], [6.166, 4.871, 18.431], [0.376, 0.542, 18.439], [3.266, 9.222, 18.427], [0.404, 3.783, 18.431], [3.294, 12.458, 18.434], [6.174, 8.124, 18.434], [4.74, 2.162, 18.431], [7.598, 10.835, 18.432], [1.838, 6.501, 18.439], [2.569, 2.165, 19.817], [5.444, 10.836, 19.853], [8.33, 6.501, 19.817], [6.897, 2.159, 19.85], [1.099, 10.835, 19.812], [4.013, 6.499, 19.819]]}}, {"contact_face": "(111)", "contact_strains_percent": [-2.5, -6.2], "area_angstrom2": 112.8, "formula": "Ga45Hf42Mo65Sb48", "electron_barrier_eV": 0.43, "hole_barrier_eV": 0.11, "interface_energy_J_per_m2": 0.69, "rough_electron_barriers_at_the_semiconductors_upper_and_lower_faces_from_the_field_in_its_middle_eV": [0.57, 0.3], "depth_of_the_deepest_atom_whose_bonding_differs_from_the_bulks_angstrom": 4.6, "k_mesh": [4, 2, 1], "largest_force_eV_per_angstrom": 0.018, "relaxation_settled": true, "thickest_mixed_layer_angstrom": 0.9, "contact_atoms": 107, "contact_atoms_over_3.6_angstrom_from_the_semiconductors": 75, "structure_from_the_learned_potential": {"lattice_angstrom": [[-8.672, 0.0, 0.0], [-4.336, -13.008, 0.0], [-0.831, 2.322, 39.461]], "species": ["Mo", "Mo", "Mo", "Mo", "Mo", "Mo", "Mo", "Mo", "Mo", "Mo", "Mo", "Mo", "Mo", "Mo", "Mo", "Hf", "Hf", "Hf", "Hf", "Hf", "Mo", "Mo", "Mo", "Mo", "Mo", "Hf", "Hf", "Hf", "Hf", "Hf", "Sb", "Sb", "Sb", "Sb", "Ga", "Ga", "Sb", "Ga", "Sb", "Hf", "Ga", "Ga", "Ga", "Ga", "Ga", "Ga", "Sb", "Sb", "Sb", "Sb", "Sb", "Sb", "Ga", "Ga", "Ga", "Ga", "Ga", "Ga", "Sb", "Sb", "Sb", "Sb", "Sb", "Sb", "Ga", "Ga", "Ga", "Ga", "Ga", "Ga", "Sb", "Sb", "Sb", "Sb", "Sb", "Sb", "Ga", "Ga", "Ga", "Ga", "Ga", "Ga", "Sb", "Sb", "Sb", "Sb", "Sb", "Sb", "Ga", "Ga", "Ga", "Ga", "Ga", "Ga", "Sb", "Sb", "Sb", "Sb", "Sb", "Sb", "Ga", "Ga", "Ga", "Ga", "Ga", "Ga", "Sb", "Sb", "Sb", "Sb", "Sb", "Sb", "Ga", "Ga", "Hf", "Ga", "Sb", "Ga", "Sb", "Ga", "Sb", "Ga", "Sb", "Sb", "Sb", "Hf", "Hf", "Hf", "Hf", "Hf", "Mo", "Mo", "Mo", "Mo", "Mo", "Hf", "Hf", "Hf", "Hf", "Hf", "Mo", "Mo", "Mo", "Mo", "Mo", "Mo", "Mo", "Mo", "Mo", "Mo", "Mo", "Mo", "Mo", "Mo", "Mo", "Hf", "Hf", "Hf", "Hf", "Hf", "Mo", "Mo", "Mo", "Mo", "Mo", "Hf", "Hf", "Hf", "Hf", "Hf", "Mo", "Mo", "Mo", "Mo", "Mo", "Mo", "Mo", "Mo", "Mo", "Mo", "Mo", "Mo", "Mo", "Mo", "Mo", "Hf", "Hf", "Hf", "Hf", "Hf", "Mo", "Mo", "Mo", "Mo", "Mo", "Hf", "Hf", "Hf", "Hf", "Hf"], "cartesian_positions_angstrom": [[-7.893, -5.926, -14.749], [-7.891, -3.304, -14.728], [-7.897, -0.711, -14.715], [-3.569, -5.906, -14.732], [-7.905, -8.518, -14.722], [-5.741, -4.608, -14.709], [-12.229, -11.099, -14.693], [-5.729, -9.818, -14.703], [-3.579, -3.304, -14.688], [-10.079, -7.21, -14.703], [-1.415, -2.012, -14.684], [-3.556, -8.498, -14.691], [-7.899, -11.132, -14.665], [-10.064, -12.418, -14.64], [-3.57, -0.724, -14.622], [-10.041, -4.63, -13.18], [-5.721, -7.231, -13.135], [-5.715, -12.426, -13.058], [-10.056, -9.765, -13.053], [-5.713, -2.008, -12.971], [-7.215, -4.651, -12.439], [-11.577, -12.356, -12.421], [-7.238, -9.767, -12.43], [-2.83, -7.118, -12.343], [-2.802, -2.078, -12.274], [-8.621, -1.997, -12.04], [-4.308, -4.63, -11.996], [-8.618, -7.214, -11.963], [-4.274, -9.716, -11.937], [-8.593, -12.487, -11.806], [-6.163, -6.172, -10.352], [-1.814, -4.082, -10.354], [-6.27, -11.232, -10.311], [-10.619, -10.938, -10.252], [-6.54, -0.653, -10.25], [-1.849, -0.846, -10.181], [-6.828, -3.31, -10.04], [-6.691, -8.665, -9.997], [-10.998, -8.086, -9.918], [-4.182, -2.199, -9.798], [-4.321, -4.697, -8.693], [-8.614, -12.776, -8.638], [-8.542, -0.162, -8.656], [-8.658, -8.562, -8.489], [-4.625, -8.78, -8.448], [-8.701, -4.204, -8.281], [-8.67, -6.456, -6.899], [-8.687, -2.067, -6.807], [-4.33, -6.616, -6.885], [-4.32, -2.178, -6.936], [-8.684, -10.754, -6.924], [-4.321, -10.972, -6.98], [-6.504, -10.84, -5.366], [-6.504, -6.504, -5.366], [-10.84, -10.84, -5.366], [-2.168, -6.504, -5.366], [-2.168, -2.168, -5.366], [-6.504, -2.168, -5.366], [-6.504, -8.672, -3.833], [-6.504, -4.336, -3.833], [-10.84, -8.672, -3.833], [-2.168, -4.336, -3.833], [-2.168, 0.0, -3.833], [-6.504, 0.0, -3.833], [0.0, 0.0, -2.3], [-4.336, -8.672, -2.3], [-4.336, 0.0, -2.3], [-8.672, -8.672, -2.3], [-8.672, -4.336, -2.3], [-4.336, -4.336, -2.3], [-4.336, -10.84, -0.766], [-4.336, -6.504, -0.766], [-8.672, -10.84, -0.766], [-8.672, -6.504, -0.766], [-8.672, -2.168, -0.766], [-4.336, -2.168, -0.766], [-6.504, -2.168, 0.766], [-10.84, -10.84, 0.766], [-2.168, -2.168, 0.766], [-6.504, -10.84, 0.766], [-6.504, -6.504, 0.766], [-2.168, -6.504, 0.766], [-6.504, 0.0, 2.3], [-10.84, -8.672, 2.3], [-2.168, 0.0, 2.3], [-6.504, -8.672, 2.3], [-6.504, -4.336, 2.3], [-2.168, -4.336, 2.3], [-4.336, -4.336, 3.833], [-4.336, 0.0, 3.833], [-8.672, -4.336, 3.833], [0.0, 0.0, 3.833], [-4.336, -8.672, 3.833], [-8.672, -8.672, 3.833], [-4.336, -2.168, 5.366], [-8.672, -10.84, 5.366], [-8.672, -2.168, 5.366], [-4.336, -10.84, 5.366], [-4.336, -6.504, 5.366], [-8.672, -6.504, 5.366], [-2.194, -6.619, 6.925], [-2.195, -2.154, 6.891], [-6.508, -6.427, 6.959], [-6.475, -2.202, 6.882], [-10.839, -10.979, 6.891], [-6.521, -10.733, 6.987], [-5.962, -0.079, 8.369], [-5.929, -4.299, 8.412], [-2.133, -4.362, 8.365], [-2.217, 0.019, 8.419], [-10.699, -8.814, 8.435], [-6.957, -8.552, 8.556], [-8.386, -0.083, 9.212], [-8.346, -4.147, 9.247], [-8.922, -8.732, 10.715], [-3.243, -8.814, 10.863], [-8.765, -2.102, 10.98], [-2.376, -4.177, 11.04], [-4.319, -6.195, 11.085], [-2.339, -0.054, 11.136], [-4.4, -11.336, 11.187], [-6.278, -7.943, 11.229], [-8.736, -5.946, 11.236], [-8.988, -11.426, 11.249], [-4.877, -2.273, 11.547], [-6.589, -10.228, 12.957], [-6.477, -4.832, 12.997], [-10.908, -12.808, 13.036], [-10.827, -7.391, 13.01], [-2.179, -2.262, 13.1], [-7.927, -7.562, 13.335], [-3.649, -4.761, 13.361], [-3.568, -10.0, 13.354], [-8.033, -12.852, 13.396], [-7.86, -2.305, 13.481], [-5.077, -7.498, 14.003], [-9.45, -10.105, 14.05], [-9.404, -4.848, 14.081], [-5.104, -12.717, 14.087], [-5.087, -2.303, 14.378], [-7.241, -6.224, 15.667], [-11.602, -11.383, 15.691], [-5.08, -10.104, 15.66], [-2.903, -6.18, 15.689], [-7.25, -8.825, 15.678], [-7.26, -11.417, 15.693], [-11.59, -8.777, 15.692], [-9.406, -7.491, 15.691], [-5.066, -4.923, 15.737], [-9.428, -12.686, 15.764], [-9.398, -2.293, 15.772], [-2.887, -3.6, 15.796], [-2.898, -0.987, 15.81], [-7.268, -0.979, 15.803], [-7.25, -3.624, 15.8], [-5.085, -7.506, 17.395], [-9.41, -4.915, 17.44], [-5.076, -2.295, 17.518], [-5.084, -12.675, 17.447], [-9.424, -10.092, 17.414], [-10.869, -12.692, 18.015], [-6.533, -10.09, 17.97], [-10.869, -7.508, 17.972], [-6.53, -4.911, 17.995], [-2.185, -2.293, 18.043], [-3.651, -10.092, 18.542], [-7.981, -7.505, 18.536], [-3.641, -4.916, 18.571], [-7.984, -2.291, 18.599], [-7.981, -12.68, 18.586], [-10.157, -11.389, 20.251], [-5.823, -8.802, 20.233], [-10.153, -6.212, 20.241], [-5.817, -3.604, 20.258], [-1.487, -0.981, 20.263], [-5.816, -0.985, 20.275], [-5.822, -11.388, 20.254], [-10.156, -8.801, 20.238], [-5.82, -6.209, 20.23], [-1.483, -3.605, 20.255], [-12.322, -12.687, 20.253], [-7.99, -10.095, 20.248], [-3.651, -7.508, 20.239], [-7.985, -4.908, 20.242], [-3.651, -2.294, 20.267], [-3.653, -10.092, 21.94], [-7.994, -7.507, 21.928], [-3.656, -4.908, 21.928], [-7.991, -2.286, 21.929], [-7.998, -12.682, 21.954], [-5.114, -2.29, 22.492], [-5.106, -12.692, 22.499], [-9.449, -10.09, 22.526], [-5.108, -7.512, 22.494], [-9.442, -4.902, 22.486], [-10.886, -12.68, 23.082], [-6.565, -10.099, 23.073], [-10.893, -7.5, 23.067], [-6.553, -4.906, 23.036], [-2.228, -2.286, 23.04]]}, "structure_relaxed_in_r2scan": {"lattice_angstrom": [[-8.672, 0.0, 0.0], [-4.336, -13.008, 0.0], [-0.779, 2.26, 39.585]], "species": ["Mo", "Mo", "Mo", "Mo", "Mo", "Mo", "Mo", "Mo", "Mo", "Mo", "Mo", "Mo", "Mo", "Mo", "Mo", "Hf", "Hf", "Hf", "Hf", "Hf", "Mo", "Mo", "Mo", "Mo", "Mo", "Hf", "Hf", "Hf", "Hf", "Hf", "Sb", "Sb", "Sb", "Sb", "Ga", "Ga", "Sb", "Ga", "Sb", "Hf", "Ga", "Ga", "Ga", "Ga", "Ga", "Ga", "Sb", "Sb", "Sb", "Sb", "Sb", "Sb", "Ga", "Ga", "Ga", "Ga", "Ga", "Ga", "Sb", "Sb", "Sb", "Sb", "Sb", "Sb", "Ga", "Ga", "Ga", "Ga", "Ga", "Ga", "Sb", "Sb", "Sb", "Sb", "Sb", "Sb", "Ga", "Ga", "Ga", "Ga", "Ga", "Ga", "Sb", "Sb", "Sb", "Sb", "Sb", "Sb", "Ga", "Ga", "Ga", "Ga", "Ga", "Ga", "Sb", "Sb", "Sb", "Sb", "Sb", "Sb", "Ga", "Ga", "Ga", "Ga", "Ga", "Ga", "Sb", "Sb", "Sb", "Sb", "Sb", "Sb", "Ga", "Ga", "Hf", "Ga", "Sb", "Ga", "Sb", "Ga", "Sb", "Ga", "Sb", "Sb", "Sb", "Hf", "Hf", "Hf", "Hf", "Hf", "Mo", "Mo", "Mo", "Mo", "Mo", "Hf", "Hf", "Hf", "Hf", "Hf", "Mo", "Mo", "Mo", "Mo", "Mo", "Mo", "Mo", "Mo", "Mo", "Mo", "Mo", "Mo", "Mo", "Mo", "Mo", "Hf", "Hf", "Hf", "Hf", "Hf", "Mo", "Mo", "Mo", "Mo", "Mo", "Hf", "Hf", "Hf", "Hf", "Hf", "Mo", "Mo", "Mo", "Mo", "Mo", "Mo", "Mo", "Mo", "Mo", "Mo", "Mo", "Mo", "Mo", "Mo", "Mo", "Hf", "Hf", "Hf", "Hf", "Hf", "Mo", "Mo", "Mo", "Mo", "Mo", "Hf", "Hf", "Hf", "Hf", "Hf"], "cartesian_positions_angstrom": [[-7.92, -5.884, -14.768], [-7.922, -3.251, -14.748], [-7.93, -0.659, -14.716], [-3.597, -5.864, -14.727], [-7.932, -8.47, -14.717], [-5.775, -4.56, -14.713], [-12.247, -11.054, -14.716], [-5.755, -9.768, -14.713], [-3.613, -3.254, -14.708], [-10.116, -7.169, -14.717], [-1.451, -1.968, -14.704], [-3.591, -8.452, -14.687], [-7.922, -11.076, -14.702], [-10.092, -12.368, -14.674], [-3.592, -0.674, -14.647], [-10.085, -4.588, -13.242], [-5.75, -7.185, -13.104], [-5.74, -12.381, -13.08], [-10.072, -9.734, -13.089], [-5.756, -1.944, -13.005], [-7.286, -4.616, -12.443], [-11.615, -12.295, -12.406], [-7.262, -9.711, -12.418], [-2.851, -6.997, -12.277], [-2.843, -2.077, -12.263], [-8.651, -1.983, -12.058], [-4.404, -4.557, -11.98], [-8.674, -7.158, -11.965], [-4.28, -9.662, -11.945], [-8.607, -12.469, -11.824], [-6.274, -6.101, -10.319], [-1.804, -4.317, -10.45], [-6.218, -11.221, -10.369], [-10.546, -10.864, -10.297], [-6.56, -0.6, -10.26], [-1.845, -0.822, -10.194], [-6.828, -3.225, -10.063], [-6.661, -8.63, -10.033], [-10.991, -8.069, -9.853], [-4.17, -2.169, -9.825], [-4.313, -4.691, -8.72], [-8.592, -12.736, -8.691], [-8.569, -0.208, -8.66], [-8.595, -8.564, -8.482], [-4.664, -8.771, -8.459], [-8.699, -4.247, -8.304], [-8.664, -6.476, -6.878], [-8.686, -2.105, -6.813], [-4.335, -6.595, -6.897], [-4.333, -2.172, -6.948], [-8.671, -10.768, -6.927], [-4.319, -10.979, -6.99], [-6.504, -10.84, -5.366], [-6.504, -6.504, -5.366], [-10.84, -10.84, -5.366], [-2.168, -6.504, -5.366], [-2.168, -2.168, -5.366], [-6.504, -2.168, -5.366], [-6.504, -8.672, -3.833], [-6.504, -4.336, -3.833], [-10.84, -8.672, -3.833], [-2.168, -4.336, -3.833], [-2.168, 0.0, -3.833], [-6.504, 0.0, -3.833], [0.0, 0.0, -2.3], [-4.336, -8.672, -2.3], [-4.336, 0.0, -2.3], [-8.672, -8.672, -2.3], [-8.672, -4.336, -2.3], [-4.336, -4.336, -2.3], [-4.336, -10.84, -0.766], [-4.336, -6.504, -0.766], [-8.672, -10.84, -0.766], [-8.672, -6.504, -0.766], [-8.672, -2.168, -0.766], [-4.336, -2.168, -0.766], [-6.504, -2.168, 0.766], [-10.84, -10.84, 0.766], [-2.168, -2.168, 0.766], [-6.504, -10.84, 0.766], [-6.504, -6.504, 0.766], [-2.168, -6.504, 0.766], [-6.504, 0.0, 2.3], [-10.84, -8.672, 2.3], [-2.168, 0.0, 2.3], [-6.504, -8.672, 2.3], [-6.504, -4.336, 2.3], [-2.168, -4.336, 2.3], [-4.336, -4.336, 3.833], [-4.336, 0.0, 3.833], [-8.672, -4.336, 3.833], [0.0, 0.0, 3.833], [-4.336, -8.672, 3.833], [-8.672, -8.672, 3.833], [-4.336, -2.168, 5.366], [-8.672, -10.84, 5.366], [-8.672, -2.168, 5.366], [-4.336, -10.84, 5.366], [-4.336, -6.504, 5.366], [-8.672, -6.504, 5.366], [-2.188, -6.62, 6.935], [-2.196, -2.146, 6.893], [-6.506, -6.436, 6.953], [-6.483, -2.184, 6.87], [-10.834, -10.988, 6.878], [-6.52, -10.701, 6.992], [-5.95, -0.076, 8.39], [-5.874, -4.289, 8.38], [-2.123, -4.36, 8.395], [-2.304, 0.041, 8.424], [-10.854, -8.833, 8.444], [-6.936, -8.529, 8.601], [-8.423, -0.041, 9.124], [-8.289, -4.111, 9.226], [-8.964, -8.69, 10.676], [-3.245, -8.774, 10.86], [-8.776, -2.031, 10.963], [-2.316, -4.166, 11.065], [-4.325, -6.191, 11.104], [-2.335, -0.092, 11.161], [-4.411, -11.318, 11.193], [-6.297, -7.921, 11.29], [-8.667, -5.936, 11.28], [-8.968, -11.372, 11.318], [-5.088, -2.317, 11.61], [-6.592, -10.231, 13.0], [-6.443, -4.863, 13.072], [-10.873, -12.804, 13.086], [-10.811, -7.419, 13.001], [-2.147, -2.268, 13.117], [-7.942, -7.626, 13.381], [-3.608, -4.73, 13.35], [-3.569, -9.969, 13.339], [-8.002, -12.886, 13.402], [-7.813, -2.325, 13.444], [-5.065, -7.507, 14.032], [-9.453, -10.102, 14.082], [-9.38, -4.87, 14.104], [-5.095, -12.721, 14.124], [-5.047, -2.314, 14.413], [-7.22, -6.23, 15.73], [-11.584, -11.404, 15.724], [-5.065, -10.124, 15.701], [-2.883, -6.197, 15.717], [-7.239, -8.823, 15.717], [-7.244, -11.415, 15.728], [-11.584, -8.794, 15.705], [-9.39, -7.492, 15.722], [-5.042, -4.936, 15.775], [-9.404, -12.697, 15.793], [-9.386, -2.308, 15.785], [-2.872, -3.628, 15.8], [-2.882, -0.994, 15.825], [-7.254, -1.001, 15.812], [-7.237, -3.625, 15.821], [-5.061, -7.524, 17.424], [-9.392, -4.924, 17.459], [-5.07, -2.31, 17.548], [-5.072, -12.701, 17.464], [-9.409, -10.103, 17.441], [-10.86, -12.7, 18.076], [-6.521, -10.101, 18.032], [-10.855, -7.526, 18.024], [-6.52, -4.922, 18.071], [-2.181, -2.314, 18.085], [-3.642, -10.109, 18.579], [-7.969, -7.515, 18.583], [-3.631, -4.927, 18.612], [-7.976, -2.304, 18.633], [-7.972, -12.694, 18.626], [-10.138, -11.401, 20.331], [-5.802, -8.813, 20.303], [-10.131, -6.222, 20.311], [-5.799, -3.617, 20.335], [-1.464, -0.998, 20.328], [-5.802, -0.996, 20.343], [-5.798, -11.403, 20.316], [-10.14, -8.813, 20.306], [-5.794, -6.224, 20.314], [-1.464, -3.615, 20.315], [-12.305, -12.704, 20.319], [-7.97, -10.108, 20.312], [-3.626, -7.518, 20.299], [-7.966, -4.918, 20.32], [-3.633, -2.31, 20.325], [-3.627, -10.105, 22.03], [-7.961, -7.52, 22.02], [-3.626, -4.922, 22.02], [-7.961, -2.302, 22.023], [-7.968, -12.703, 22.038], [-5.089, -2.306, 22.58], [-5.082, -12.702, 22.576], [-9.416, -10.104, 22.597], [-5.081, -7.529, 22.573], [-9.409, -4.918, 22.564], [-10.869, -12.695, 23.194], [-6.542, -10.109, 23.184], [-10.87, -7.514, 23.17], [-6.524, -4.922, 23.162], [-2.207, -2.31, 23.135]]}}], "notes_on_the_results": {"notes": ["at electron barriers under 0.20 eV the Fermi level is inside r²SCAN's own conduction band, whose electrons may hold the barrier up", "the search could add or remove atoms at the chemical potentials given, as if from a reservoir, and the interface energy includes what that gained; had the two crystals been their only source, with pure elements left over, the same cells would give 0.81 J/m², or less if those elements reacted in turn", "the calculated gap is 0.2 to 0.4 eV narrower than the measured one"]}, "run_times": ["structure search with the learned potential PET-MAD, 2 runs (180 to 200 atoms): 763 to 883 s each on 16 vCPUs (Intel Xeon).", "r²SCAN relaxation in our DFT code, 2 runs (180 to 200 atoms): 364 to 563 s each on 60 vCPUs (AMD EPYC).", "r²SCAN single point in our DFT code (180 atoms): 507 s on 60 vCPUs (AMD EPYC).", "r²SCAN single point in our DFT code (200 atoms): 690 s on 60 vCPUs (Intel Xeon)."]}